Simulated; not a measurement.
{"formula": "Re4Xe3O10F14", "space_group": "P-1", "property": "electric field gradients and quadrupole couplings", "method": {"name": "r²SCAN+rVV10", "program": "dft", "known_error": "In our tests on 74 crystals, 83 quadrupole couplings of various elements lay typically 10% from the measured ones, and within 25% four times in five, though small ones can be far off."}, "notes": ["The gradients are for atoms at rest. Vzz is the tensor's principal value of largest size. A coupling is the size of eQVzz/h, for the isotope's tabulated quadrupole moment Q (Stone, IAEA, INDC(NDS)-0833, 2021). A site's number counts its element's sites in the structure's order. The gradients are calculated with harder PAW data than usual, which can change the gradients at elements other than Re by about a tenth.", "Spin–orbit coupling is left out, which can move the gradients at and beside Re and Xe. In our tests it moved some heavy elements' by next to nothing, and Bi's in Bi₂Se₃ by over half.", "The remaining notes are on the crystal's structure and ground state.", "In a crystal of molecules, the gap in r²SCAN+rVV10 was typically 35 to 45% narrower than by G₀W₀ in our tests."], "caution": "Some of these results are doubtful; see the notes after them.", "structure": {"cell": {"a": 7.673, "b": 8.111, "c": 9.865, "alpha": 90.45, "beta": 71.07, "gamma": 61.31}, "sites": [["Re", "2i", 0.0245, 0.4883, 0.2559], ["Re", "2i", 0.438, 0.8174, 0.2064], ["Xe", "1a", 0, 0, 0], ["Xe", "2i", 0.3371, 0.8383, 0.6305], ["O", "2i", 0.0929, 0.3207, 0.1151], ["O", "2i", 0.175, 0.9829, 0.2612], ["O", "2i", 0.2248, 0.3787, 0.3165], ["O", "2i", 0.2523, 0.7676, 0.8222], ["O", "2i", 0.4894, 0.7082, 0.0411], ["F", "2i", 0.1207, 0.6282, 0.1379], ["F", "2i", 0.1419, 0.2722, 0.6092], ["F", "2i", 0.1729, 0.5609, 0.612], ["F", "2i", 0.2532, 0.35, 0.812], ["F", "2i", 0.4067, 0.6371, 0.3097], ["F", "2i", 0.4353, 0.9136, 0.3999], ["F", "2i", 0.4623, 0.0179, 0.8571]], "relaxed_in": "r²SCAN+rVV10", "starting_structure": "a calculated one from the Materials Project"}, "values": {"sites": {"Re1": {"Vzz_1e21_V_per_m2": -42.3, "asymmetry": 0.53, "Vzz_axis": "towards a neighbouring O", "isotope": "187Re", "quadrupole_coupling_size_MHz": 1983, "highest_NQR_line_MHz": 567}, "Re2": {"Vzz_1e21_V_per_m2": -12.5, "asymmetry": 0.46, "Vzz_axis": "at 33° to its shortest bond (to O)", "isotope": "187Re", "quadrupole_coupling_size_MHz": 585, "highest_NQR_line_MHz": 169}, "Xe1": {"Vzz_1e21_V_per_m2": 200, "asymmetry": 0.05, "isotope": "131Xe", "quadrupole_coupling_size_MHz": 551, "highest_NQR_line_MHz": 276}, "Xe2": {"Vzz_1e21_V_per_m2": 206, "asymmetry": 0.05, "isotope": "131Xe", "quadrupole_coupling_size_MHz": 567, "highest_NQR_line_MHz": 284}, "O1": {"Vzz_1e21_V_per_m2": 7.68, "asymmetry": 0.63, "isotope": "17O", "quadrupole_coupling_size_MHz": 4.75, "highest_NQR_line_MHz": 1.34}, "O2": {"Vzz_1e21_V_per_m2": 6.66, "asymmetry": 0.24, "isotope": "17O", "quadrupole_coupling_size_MHz": 4.12, "highest_NQR_line_MHz": 1.22}, "O3": {"Vzz_1e21_V_per_m2": 6.26, "asymmetry": 0.56, "isotope": "17O", "quadrupole_coupling_size_MHz": 3.87, "highest_NQR_line_MHz": 1.1}, "O4": {"Vzz_1e21_V_per_m2": -23.4, "asymmetry": 0.86, "isotope": "17O", "quadrupole_coupling_size_MHz": 14.5, "highest_NQR_line_MHz": 3.92}, "O5": {"Vzz_1e21_V_per_m2": 6.68, "asymmetry": 0.27, "isotope": "17O", "quadrupole_coupling_size_MHz": 4.14, "highest_NQR_line_MHz": 1.22}, "F1": {"Vzz_1e21_V_per_m2": 12.3, "asymmetry": 0.24}, "F2": {"Vzz_1e21_V_per_m2": 9.18, "asymmetry": 0.06}, "F3": {"Vzz_1e21_V_per_m2": 12.2, "asymmetry": 0.24}, "F4": {"Vzz_1e21_V_per_m2": 13.0, "asymmetry": 0.14}, "F5": {"Vzz_1e21_V_per_m2": 12.1, "asymmetry": 0.08}, "F6": {"Vzz_1e21_V_per_m2": 11.6, "asymmetry": 0.58}, "F7": {"Vzz_1e21_V_per_m2": 12.1, "asymmetry": 0.12}}}, "ground_state": {"method": "r²SCAN+rVV10", "program": "dft", "energy_above_hull_meV_per_atom": 136, "magnetic_order": "none"}, "notes_on_the_results": {"notes": ["By Löwdin's projections, Re1's d orbitals hold 4.36 electrons, and dxy + dx²−y² − (dxz + dyz)/2 − dz² is −0.10, with z along the axis of Vzz; Re2's d orbitals hold 4.36 electrons, and dxy + dx²−y² − (dxz + dyz)/2 − dz² is −0.15, with z along the axis of Vzz. These counts move charge from anions to cations, so they compare only between sites with like neighbours, and to about 0.03 electron. A positive imbalance makes Vzz more positive, but uneven p orbitals, which aren't counted, often outweigh it.", "Where the asymmetry is near 1, Vzz's sign and axis say little."]}, "run_times": {"this_property": ["r²SCAN+rVV10 single point with electric field gradients (31 atoms, 80 k-points, 800 eV cutoff): 1.9 min on 16 vCPUs (Intel Xeon).", "r²SCAN+rVV10 single point (31 atoms, 80 k-points): 2.3 min on 16 vCPUs (Intel Xeon).", "Together these used 67 vCPU-minutes."]}}